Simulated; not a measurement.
{"material": "amorphous Hf₆₁Zr₂₁La₁₈ oxide", "nominal_atomic_percent": {"Hf": 20.96, "La": 6.19, "O": 65.64, "Zr": 7.22}, "how_its_cells_were_made": "The learned potential PET-MAD-S 1.6 cooled 6 melts of about 99 atoms (starting temperature 4300 to 4500 K) at 94 to 99 K/ps, with its pressure corrected to DFT's, to 45% of their starting temperature, and then to 300 K in a few ps. VASP, in r²SCAN+rVV10 without spin, then relaxed each glass's atoms and volume at 0 K. Springs kept the hot anions from pairing. So fast a quench leaves more disorder than a real glass has, and the composition may really crystallise or unmix.", "cell": "Number 4 of 6. One cell's values scatter about the glass's.", "atoms_in_the_cell": {"Hf": 21, "La": 6, "O": 65, "Zr": 7}, "structure": {"method": "A learned potential's quench, last relaxed in r²SCAN+rVV10 by our DFT code.", "cubic_cell_side_angstrom": 10.975, "positions_angstrom": {"Hf": [[0.07, 10.35, 6.49], [8.42, 4.36, 2.09], [7.42, 9.33, 0.27], [5.43, 3.02, 7.73], [1.75, 0.13, 0.71], [4.1, 6.38, 8.06], [9.86, 10.95, 9.53], [0.55, 4.91, 3.33], [9.65, 2.32, 6.72], [7.14, 10.93, 7.46], [4.35, 7.76, 10.81], [3.7, 3.9, 3.21], [9.5, 7.11, 0.94], [8.73, 4.13, 9.27], [6.64, 5.98, 10.19], [8.02, 1.17, 1.5], [10.96, 2.87, 10.71], [0.47, 4.9, 7.57], [10.86, 1.5, 3.25], [5.88, 6.59, 2.71], [1.98, 7.51, 2.01]], "La": [[2.64, 1.37, 5.07], [8.05, 9.39, 4.16], [1.01, 8.02, 9.39], [3.67, 9.46, 6.88], [4.52, 10.09, 2.69], [7.46, 5.22, 5.87]], "O": [[3.73, 0.71, 0.96], [10.12, 3.4, 3.14], [8.52, 8.49, 1.87], [1.28, 8.63, 6.58], [3.6, 2.4, 7.07], [3.8, 3.56, 1.25], [1.95, 3.29, 9.97], [5.84, 3.42, 5.74], [4.61, 2.18, 3.75], [10.92, 1.21, 5.32], [6.12, 8.25, 3.69], [2.39, 5.47, 2.38], [10.25, 9.36, 8.21], [8.43, 2.89, 5.24], [7.91, 6.02, 8.49], [7.22, 2.68, 2.66], [0.35, 7.59, 0.82], [4.55, 5.53, 10.4], [4.18, 7.34, 6.45], [8.93, 10.83, 0.32], [9.14, 0.57, 3.1], [0.38, 5.29, 5.47], [0.22, 1.48, 1.17], [6.39, 7.39, 0.71], [6.85, 10.55, 2.01], [9.39, 2.24, 9.1], [2.48, 9.35, 1.37], [10.31, 9.31, 4.99], [1.82, 0.26, 7.08], [5.46, 4.99, 7.67], [0.87, 7.12, 3.67], [8.96, 7.12, 5.85], [8.71, 7.99, 10.18], [2.47, 6.8, 0.07], [0.73, 4.24, 1.09], [3.31, 8.18, 9.06], [9.36, 0.4, 7.29], [5.25, 10.96, 8.12], [1.86, 3.35, 3.87], [7.73, 10.25, 9.28], [7.48, 5.53, 3.52], [9.31, 4.25, 7.3], [8.94, 2.94, 0.58], [4.76, 5.39, 3.81], [0.4, 9.97, 10.53], [4.47, 2.43, 9.55], [7.54, 9.04, 6.82], [6.84, 0.25, 5.32], [7.18, 2.03, 7.57], [10.66, 4.67, 9.54], [0.67, 2.89, 7.32], [6.37, 1.44, 0.19], [2.84, 0.16, 9.64], [1.6, 0.45, 2.96], [3.76, 10.39, 4.8], [0.54, 1.24, 9.58], [10.62, 6.82, 7.72], [4.12, 7.56, 1.95], [9.84, 5.8, 2.45], [6.71, 3.91, 9.66], [2.21, 5.63, 8.24], [5.33, 9.58, 10.97], [8.54, 5.44, 0.14], [5.68, 7.42, 9.17], [6.39, 4.81, 1.23]], "Zr": [[8.71, 7.86, 7.95], [0.01, 7.39, 5.54], [2.26, 1.82, 8.53], [2.49, 4.78, 0.25], [6.65, 2.09, 4.57], [4.76, 0.39, 10.17], [5.56, 3.25, 0.25]]}}, "density": {"method": "The volume that VASP's r²SCAN+rVV10 gave after the learned potential's quench.", "known_error": "It was 4% from the measured density (root mean square) in 45 oxide glasses and dense films.", "g_per_cm3": 7.86}, "thermal_conductivity": {"method": "Calculated by the harmonic theory of Allen and Feldman, in r²SCAN+rVV10 without spin, by our plane-wave PAW DFT code. That relaxed the cell's atoms again at its volume, to 0.003 eV/Å, and found its force constants by perturbation theory, at 500 eV and Γ. They were interpolated to 4×4×4 wavevectors, with the long-ranged forces of the Born charges. A mode's diffusivity sums its couplings to the others by the heat flux, and we gave that sum's delta function a Gaussian's standard deviation of 1.1 meV, which is four spacings of the lower half of the modes. The modes have Bose–Einstein statistics, and the structure is frozen at every temperature. Anharmonicity, the long free paths of sound waves, any electrons' heat and a film's interfaces are left out.", "known_error": "It usually reads low, and it failed its check on films. For about 55 bulk oxide glasses at room temperature, it gave a median 0.8 of the measured value, and 0.65 to 1.1 for eight in ten. About a quarter of those were measured as diffusivities, which we multiplied by our own heat capacities. For 19 oxide and nitride films the median was 0.8 too, but that range was 0.5 to 1.6, and it predicted the changes between one laboratory's films no better than assuming none. In–Zn and In–Ga–Zn oxides read 0.45 to 0.75, and no oxide of Hf or Zr could be checked. Other temperatures are nearly unchecked, and the cold values can be much lower still, as Si₃N₄'s was at 100 K.", "at_300_k_w_per_m_k": 0.803, "along_x_y_and_z_at_300_k_w_per_m_k": [0.84, 0.826, 0.743], "by_temperature_w_per_m_k": {"100 K": 0.413, "150 K": 0.56, "200 K": 0.67, "250 K": 0.748, "300 K": 0.803, "400 K": 0.871, "500 K": 0.908, "600 K": 0.929}}, "dielectric_response": {"method": "Perturbation theory in r²SCAN+rVV10 by our DFT code, on a shifted 2×2×2 mesh, with the ions' part from the harmonic modes at Γ. One soft mode can dominate that part in a cell.", "known_error": "These weren't themselves checked against measurements. In 356 oxide cells both constants were a median 2% above those of a method in VASP, whose static constant erred by about 25% against measured oxides. That one was 1.6 to 1.8 times too high for five of nine films with much La or Zr, and only 0.4 to 0.6 of the four highest measured constants, those of Nb₂O₅, SrTa₂O₆, LaLuO₃ and a bismuth borate.", "electronic_dielectric_constant": 4.33, "static_dielectric_constant": 22.3, "mean_born_charges_e": {"Hf": 4.86, "La": 4.34, "O": -2.51, "Zr": 5.06}}, "run_times": ["r²SCAN+rVV10 relaxation, perturbation theory with a field and Allen–Feldman sums in our DFT code (99 atoms): 768 s on 16 vCPUs (AMD EPYC)."]}